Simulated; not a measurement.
{"formula": "C10H8O2", "space_group": "P-1", "property": "relaxed structure and formation energy", "method": {"name": "r²SCAN+rVV10", "program": "dft", "known_error": "On molecular and organic crystals with hydrogen in our tests, none with a Hubbard U, it put 14 formation energies 0.1 eV per atom below their measured enthalpies, and made volumes 5% too small, on average. Its competing phases and elements may have used any of our builds. Put on one zero, their energies agreed within 0.13 meV per atom in nine of ten, but about one magnetic run in fifty ended in another state."}, "notes": ["The hull is built from a list of measured and predicted phases of these elements, in the same method. Most of those were relaxed by a learned potential and then loosely by DFT, which in a few left the potential's cell as it was.", "The formation energy leaves out zero-point energy, which matters with so much hydrogen.", "The cohesive energy is relative to free atoms, and not to free molecules.", "An organic compound can lie far above the hull and still keep, since its bonds change only over high barriers.", "The groups are judged by their atoms' distances, and leave out bonds to metals.", "A label such as C1 counts that element's sites, in the structure's order.", "The formation energy is relative to graphite, H₂ molecules and O₂ molecules.", "Our list of phases has no other structure of this formula, so none was compared.", "In a crystal of molecules, the gap in r²SCAN+rVV10 was typically 35 to 45% narrower than by G₀W₀ in our tests."], "values": {"formation_energy_eV_per_atom": -0.066, "energy_above_hull_meV_per_atom": 319, "cohesive_energy_eV_per_atom": 5.14, "band_gap_eV": 3.78, "gap_is_direct": false, "least_direct_gap_eV": 3.81, "density_g_per_cm3": 1.56, "volume_Å3_per_atom": 8.55, "magnetic_order": "none", "covalent_groups_of_non_metals_per_formula_unit": {"C10H8O2": 1}, "dimensions_of_bonding": 0, "is_polar": false, "nearest_neighbours_Å": {"C–H": 1.08, "C–O": 1.2}, "neighbours": {"C1, C4, C8 and C10": "1 H at 1.09 Å and 3 C at 1.51 to 1.58 Å", "C2 and C9": "1 O at 1.20 Å and 2 C at 1.53 Å", "C3, C5, C6 and C7": "1 H at 1.08 Å and 2 C (1 at 1.34 and 1 at 1.51 to 1.52 Å) (C–C–C 110°)", "H1, H2, H3, H4, H5, H6, H7 and H8": "1 C at 1.08 to 1.09 Å", "O1 and O2": "1 C at 1.20 Å"}, "lowest_mixture_of_other_formulas": [{"formula": "C", "share_of_atoms": 0.45}, {"formula": "H2O", "space_group": "R-3", "share_of_atoms": 0.3, "formation_energy_eV_per_atom": -1.067, "structure_is_from": "the Materials Project"}, {"formula": "CH4", "space_group": "I-43m", "share_of_atoms": 0.25, "formation_energy_eV_per_atom": -0.258, "structure_is_from": "the Materials Project"}], "energy_above_that_mixture_meV_per_atom": 319}, "measured": ["Measured at 295 K: a = 6.446 Å, b = 6.612 Å, c = 8.976 Å, α = 81.67°, β = 79.18° and γ = 84.75° (Gidaly et al., Acta Crystallographica E, 2009; COD 2221346). The relaxed volume is 7.8% smaller. In the measured cell, the relaxed fractional coordinates put every atom but H within 0.12 Å of its measured place, and every H within 0.29 Å. A measured place of H is often rough, above all where it was found with X-rays, which hardly see H and put it too near the atom that it is bonded to.", "Measured: volume 9.27 Å³/atom (295 K, diffraction).", "Measured: volume 9.95 Å³/atom (296 K, diffraction)."], "structure": {"cell": {"a": 6.291, "b": 6.433, "c": 8.75, "alpha": 81.59, "beta": 78, "gamma": 84.79}, "sites": [["C", "2i", 0.0081, 0.4363, 0.1625], ["C", "2i", 0.1493, 0.3138, 0.0364], ["C", "2i", 0.1584, 0.6137, 0.1411], ["C", "2i", 0.2088, 0.4865, 0.897], ["C", "2i", 0.2081, 0.155, 0.5416], ["C", "2i", 0.2713, 0.6421, 0.992], ["C", "2i", 0.2606, 0.0642, 0.6785], ["C", "2i", 0.4114, 0.1844, 0.4151], ["C", "2i", 0.435, 0.7943, 0.4742], ["C", "2i", 0.4947, 0.9749, 0.341], ["H", "2i", 0.0266, 0.6531, 0.7205], ["H", "2i", 0.0454, 0.2063, 0.5236], ["H", "2i", 0.1743, 0.6991, 0.2354], ["H", "2i", 0.1477, 0.029, 0.7892], ["H", "2i", 0.3349, 0.4362, 0.8017], ["H", "2i", 0.3906, 0.7583, 0.9467], ["H", "2i", 0.4041, 0.3192, 0.3247], ["H", "2i", 0.4266, 0.9675, 0.2373], ["O", "2i", 0.2184, 0.1326, 0.0503], ["O", "2i", 0.3105, 0.6596, 0.4826]], "relaxed_in": "r²SCAN+rVV10", "before_relaxation": {"source": "a measured one from the Crystallography Open Database", "space_group": "P-1", "cell": {"a": 6.446, "b": 6.612, "c": 8.976, "alpha": 81.67, "beta": 79.18, "gamma": 84.75}, "sites": [["C", "2i", 0.0067, 0.4394, 0.1579], ["C", "2i", 0.1443, 0.3197, 0.0388], ["C", "2i", 0.1509, 0.6126, 0.1397], ["C", "2i", 0.2032, 0.4864, 0.9052], ["C", "2i", 0.2217, 0.1567, 0.5396], ["C", "2i", 0.2602, 0.6386, 0.9984], ["C", "2i", 0.2728, 0.0665, 0.6709], ["C", "2i", 0.4182, 0.1819, 0.4183], ["C", "2i", 0.4297, 0.8034, 0.4738], ["C", "2i", 0.49, 0.9778, 0.3461], ["H", "2i", 0.0169, 0.6367, 0.7389], ["H", "2i", 0.0847, 0.1984, 0.5244], ["H", "2i", 0.1613, 0.6898, 0.2164], ["H", "2i", 0.1766, 0.0349, 0.7606], ["H", "2i", 0.3204, 0.444, 0.827], ["H", "2i", 0.3583, 0.7369, 0.9619], ["H", "2i", 0.4088, 0.3033, 0.3425], ["H", "2i", 0.434, 0.9701, 0.253], ["O", "2i", 0.2101, 0.1433, 0.0528], ["O", "2i", 0.3042, 0.6765, 0.4811]]}}, "notes_on_the_results": {"notes": ["DFT reaches this structure both by itself and after a learned potential has taken the relaxation's first steps. No distortion of lower symmetry was looked for, except any that an order of spins or orbitals brings, so the crystal may be unstable against one.", "Its volume ends 8% smaller than in the measured structure from which it began. The calculation leaves out thermal and zero-point expansion.", "The strongest bonds, judged by their lengths, form separate C₁₀H₈O₂ groups, and the shortest contact between those is H–H at 2.31 Å. Between atoms other than H it is O–O at 3.04 Å.", "No moments survive from a start with parallel spins.", "The band gap is indirect, from a point near k = (−0.36, 0.13, 0.02) to Γ. The least direct gap lies at Γ. Here k is in the reciprocal axes of the conventional cell."]}, "run_times": {"relaxation_and_ground_state": ["The learned potential PET-MAD, first guess at the structure, which DFT may not use (40 atoms): 19 s on 4 vCPUs (Intel Xeon).", "r²SCAN+rVV10 single point, 2 runs (40 atoms, 32 k-points, spin-polarised): 10 to 12 s each on 16 vCPUs (AMD EPYC).", "r²SCAN+rVV10 relaxation, 4 runs (40 atoms): from 13 s (18 k-points, 11 steps) to 20 s (32 k-points, 12 steps) on 16 vCPUs (AMD EPYC), summing to 60 s.", "r²SCAN+rVV10 single point with band energies, 2 runs (40 atoms, 32 k-points): 8 s (bands at 30 k-points) and 12 s (bands at 134 k-points) on 16 vCPUs (AMD EPYC).", "Together these used 28 vCPU-minutes."]}}